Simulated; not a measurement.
{"material": "amorphous Co₆₆P₂₄B₁₀", "nominal_atomic_percent": {"B": 10.0, "Co": 66.0, "P": 24.0}, "how_its_cells_were_made": "The learned potential PET-OMat-S 1.0 cooled 4 melts of about 100 atoms (starting temperature 2500 to 2600 K) at 69 to 72 K/ps, with its pressure corrected to DFT's, to 45% of their starting temperature, and then to 300 K in a few ps. VASP, in r²SCAN at one k-point, with collinear spin from a ferromagnetic start, then relaxed each glass's atoms and volume at 0 K. So fast a quench leaves more disorder than a real glass has, and the composition may really crystallise or unmix.", "cell": "Number 2 of 4. One cell's values scatter about the glass's.", "atoms_in_the_cell": {"B": 10, "Co": 66, "P": 24}, "structure": {"method": "A learned potential's quench, relaxed in r²SCAN by VASP.", "cubic_cell_side_angstrom": 10.123, "positions_angstrom": {"B": [[1.43, 9.64, 0.27], [5.34, 3.24, 5.71], [5.91, 1.33, 9.41], [9.23, 1.52, 0.59], [9.68, 3.33, 3.44], [9.18, 2.37, 4.82], [5.75, 5.21, 3.2], [7.08, 2.55, 8.8], [6.82, 0.74, 2.06], [5.19, 1.06, 3.14]], "Co": [[5.47, 9.39, 1.94], [4.19, 5.31, 4.84], [0.65, 5.99, 1.08], [5.77, 9.77, 8.28], [9.68, 7.85, 7.98], [7.12, 2.46, 5.1], [2.7, 3.67, 9.2], [7.57, 3.94, 3.02], [7.94, 0.79, 8.11], [7.81, 6.31, 7.36], [3.71, 3.78, 1.49], [4.69, 4.31, 7.21], [3.29, 3.01, 5.47], [5.07, 7.11, 3.15], [4.9, 1.29, 5.18], [0.06, 6.11, 6.21], [5.31, 5.7, 0.92], [3.17, 1.8, 3.04], [8.94, 0.58, 5.5], [2.85, 8.95, 5.94], [9.64, 5.35, 3.34], [3.8, 1.04, 9.13], [0.45, 8.88, 5.97], [7.17, 3.93, 7.4], [1.29, 3.56, 2.37], [4.98, 1.62, 1.25], [8.48, 7.66, 0.24], [7.33, 4.33, 10.09], [0.77, 1.01, 1.54], [2.88, 5.98, 2.47], [10.09, 2.52, 6.7], [0.26, 8.62, 1.7], [3.88, 8.26, 8.05], [1.68, 9.1, 3.66], [5.18, 3.28, 9.47], [9.32, 3.44, 1.33], [4.12, 9.52, 3.86], [3.1, 10.01, 1.3], [5.99, 7.54, 9.33], [7.33, 2.04, 0.63], [8.79, 4.2, 5.32], [5.69, 1.97, 7.41], [1.48, 6.02, 8.8], [0.75, 1.66, 4.04], [5.41, 9.04, 5.89], [1.67, 9.27, 8.38], [2.02, 1.07, 6.84], [5.49, 6.65, 6.78], [5.15, 3.27, 3.61], [7.98, 9.04, 2.34], [9.5, 7.87, 4.06], [2.59, 5.21, 6.78], [8.61, 1.55, 2.77], [9.04, 2.89, 9.04], [6.49, 4.92, 5.15], [2.65, 7.77, 0.24], [7.84, 8.42, 6.05], [3.98, 6.06, 8.73], [1.08, 4.13, 4.95], [2.0, 6.81, 4.87], [9.28, 5.56, 9.25], [1.11, 1.67, 9.15], [9.67, 9.96, 9.66], [7.4, 6.45, 3.03], [7.18, 9.83, 0.17], [6.76, 0.22, 4.01]], "P": [[6.73, 8.23, 4.11], [0.98, 6.93, 2.97], [5.92, 3.62, 1.54], [3.29, 8.13, 2.39], [1.96, 3.18, 7.2], [4.16, 7.41, 5.14], [4.53, 9.14, 10.03], [2.97, 4.04, 3.59], [3.01, 5.5, 0.4], [7.65, 8.52, 8.34], [8.26, 6.41, 5.14], [2.57, 0.72, 4.8], [6.08, 5.45, 8.71], [6.89, 0.53, 6.21], [9.3, 4.44, 7.4], [1.78, 7.35, 7.05], [2.67, 2.02, 0.76], [0.52, 7.78, 9.85], [8.54, 5.59, 1.35], [6.48, 7.59, 1.32], [10.06, 0.4, 7.47], [9.75, 9.97, 3.45], [0.67, 4.06, 9.94], [4.07, 0.35, 7.05]]}}, "density": {"method": "The volume that VASP's r²SCAN gave after the learned potential's quench.", "known_error": "Against 31 measured amorphous metals it was 3% high on average, and its root-mean-square error in a change was 9%.", "g_per_cm3": 7.59}}